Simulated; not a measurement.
{"formula": "Ba4Ce3O10", "space_group": "I4/mmm", "property": "orbital make-up of the electronic states", "method": {"name": "r²SCAN, with Löwdin's projections of the states", "program": "our DFT code", "known_error": "In our tests on 61 crystals, our DFT code and VASP agreed within 0.05 eV on a centre and 1 point on a share nine times in ten, but another choice of orbitals often changes a share by 10 to 60% of itself, and typically moves a centre by 0.1 eV, or by 0.3 for an early metal's d and 0.7 for a metal's p."}, "notes": ["Our DFT code projects the states on free atoms' orbitals, made orthogonal by Löwdin's method, and our own script averages over energy, so counts and shares are approximate.", "A shell's centre is the mean energy of the middle 80% of its filled states, over all its element's atoms, and its marks are the means around their 10% and 90% points. Its count includes its share of the bonds, so a formally empty shell has one too.", "What a shell has below the lowest energy that is counted, as in the 2s bands of N, O and F, is left out, so its count can be short.", "Energies are from the valence-band top, and states are counted down to −12 eV, or −17 for Ba 5p. A shell may have gaps between its marks, so its centre is a mean and needn't be a level. Weight in a distant band can pull a mark far out, and the centre too.", "The shares of the highest filled and the lowest empty state are means over any states that are degenerate with them. Those within 0.3 eV can differ, since a flatter band nearby can outweigh that state.", "The rest of the states lies in shells that aren't named, such as most elements' outer s, or in no orbital, as between the atoms. Most metals' empty p shells aren't projected on, so their neighbours' counts and shares take in part of that weight.", "The empty d shell of Ba is projected on for the shares, and not for the counts.", "The d shells of Ba and Ce are wide enough to take in part of the neighbours' states, so their weight in the filled states can be too high.", "These states are calculated without spin–orbit coupling, which would split Ba 5p and Ce 4f.", "The remaining notes are on the crystal's structure and ground state.", "The gap in r²SCAN is typically 20 to 30% too narrow, by our tests."], "values": {"filled_shells": {"Ba 5p": {"electrons_per_atom": 5.9, "centre_eV": -11.4, "lower_mark_eV": -11.8, "upper_mark_eV": -10.9}, "Ce 5d": {"electrons_per_atom": 1.6, "centre_eV": -2.4, "lower_mark_eV": -4.5, "upper_mark_eV": -1.5}, "Ce 4f": {"electrons_per_atom": 0.9, "centre_eV": -0.97, "lower_mark_eV": -2.0, "upper_mark_eV": -0.1}, "O 2p": {"electrons_per_atom": 4.9, "centre_eV": -1.44, "lower_mark_eV": -2.7, "upper_mark_eV": -0.4}}, "shares_within_0.3_eV_of_the_valence_band_top_percent": {"O 2p": 72, "Ce 4f": 16, "Ba 5d": 2, "the rest": 10}, "shares_within_0.3_eV_of_the_conduction_band_bottom_percent": {"Ce 4f": 98, "Ba 5d": 1, "O 2p": 1}, "shares_of_the_highest_filled_state_percent": {"O 2p": 76, "Ce 4f": 13, "the rest": 11}, "shares_of_the_lowest_empty_state_percent": {"Ce 4f": 98, "Ba 5d": 2}}, "structure": {"cell": {"a": 4.45, "c": 31.136}, "sites": [["Ba", "4e", 0, 0, 0.2954], ["Ba", "4e", 0, 0, 0.4297], ["Ce", "2a", 0, 0, 0], ["Ce", "4e", 0, 0, 0.143], ["O", "4c", 0, 0.5, 0], ["O", "4e", 0, 0, 0.0713], ["O", "4e", 0, 0, 0.2145], ["O", "8g", 0, 0.5, 0.1413]], "relaxed_in": "r²SCAN", "starting_structure": "a calculated one from the Alexandria database"}, "ground_state": {"method": "r²SCAN", "program": "our DFT code", "energy_above_hull_meV_per_atom": 36, "magnetic_order": "none"}, "notes_on_the_results": {"notes": ["The highest energy at which Ba 5p holds most of the states is −10.79 eV, and the next band begins 7.40 eV above that."]}, "run_times": {"this_property": ["Our DFT code, r²SCAN single point with density of states, 2 runs (17 atoms, 6×6×6 k-mesh, 13×13×13 k-mesh for the density of states): 37 to 68 s each on 16 vCPUs.", "Of these, the runs added for the analysis of the shells (methods run: r²SCAN) used 9.9 vCPU-minutes.", "Of these, the runs added for the analysis of the band edges (methods run: r²SCAN) used 18 vCPU-minutes.", "A calculation may also rest on runs that weren't added for it."]}}